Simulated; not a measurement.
{"formula": "K2Bi2O5", "space_group": "P1", "property": "band gap", "method": {"name": "HSE06, without phonons or spin–orbit coupling, but for the values that name the coupling", "program": "dft", "known_error": "In our tests on 150 semiconductors to which it gave 1 to 4 eV, HSE06 missed the measured gap by 0.3 eV on average, and was up to about 1 eV too narrow in ionic ones."}, "notes": ["HSE06's band edges were sought on its k-mesh, at points where the ground state's bands lie at or near their edges, and where its own levels pointed to a narrower gap. So a place that symmetry doesn't fix is usually taken from those bands, and is only rough.", "The change that spin–orbit coupling makes to the gap is from HSE06 made self-consistent with it.", "Coordinates of k are in the reciprocal axes of the conventional cell."], "caution": "The crystal's structure or ground state is in some doubt; see the notes after the results.", "structure": {"cell": {"a": 5.834, "b": 6.146, "c": 6.22, "alpha": 66.17, "beta": 67.45, "gamma": 62.66}, "sites": [["K", "1a", 0, 0, 0], ["K", "1a", 0.267, 0.2499, 0.2315], ["Bi", "1a", 0.4132, 0.5368, 0.5865], ["Bi", "1a", 0.749, 0.7787, 0.704], ["O", "1a", 0.0378, 0.46, 0.8471], ["O", "1a", 0.0827, 0.8906, 0.4976], ["O", "1a", 0.4567, 0.5979, 0.8764], ["O", "1a", 0.548, 0.0701, 0.8497], ["O", "1a", 0.6808, 0.7893, 0.4015]], "relaxed_in": "r²SCAN", "starting_structure": "a calculated one from the Open Quantum Materials Database"}, "values": {"band_gap_eV": 3.25, "gap_type": "indirect", "valence_top_at": "near k = (0.38, 0.64, 0.05)", "conduction_bottom_at": "Γ", "least_direct_gap_eV": 3.55, "least_direct_gap_at": "near k = (0, 0.14, −0.13)", "band_gap_with_spin_orbit_eV": 3.24, "least_direct_gap_with_spin_orbit_eV": 3.47}, "ground_state": {"method": "r²SCAN", "program": "dft", "energy_above_hull_meV_per_atom": 44, "band_gap_eV": 2.35, "band_gap_with_spin_orbit_eV": 2.35, "magnetic_order": "none"}, "notes_on_the_results": {"notes": ["The remaining notes are on the crystal's structure and ground state.", "Learned potentials relaxed some other structures of this formula and put them higher, and DFT didn't calculate them, so one may still be lower."]}, "run_times": {"this_property": ["HSE06 single point with band energies, 2 runs (9 atoms): 13 s (3×3×3 k-mesh, bands at 2 k-points) and 26 s (60 k-points, bands at 8 k-points) on 16 vCPUs (Intel Xeon).", "HSE06+SOC single point with band energies (9 atoms, 3×3×3 k-mesh, bands at 2 k-points): 92 s on 16 vCPUs (Intel Xeon).", "Together these used 35 vCPU-minutes."]}}